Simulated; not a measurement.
{"material": "PdSn₄ on 6H-SiC(0001)", "family": "contacts to silicon carbide", "design": {"semiconductor": "6H-SiC", "face": "(0001)", "contact": "PdSn4"}, "name": "PdSn₄ on 6H-SiC(0001)", "semiconductor": "6H-SiC", "semiconductor_face": "(0001)", "contact": "PdSn4", "contact_structure": "relaxed from COD 1536196", "contact_space_group": "Ccce", "spin": "none, so any magnetic order is left out", "terminating_element": null, "segregated_element": null, "method": "Periodic cells of alternating semiconductor and contact, each with two interfaces and its own orientation of the contact, which takes the strain. The learned potential PET-MAD chose each cell's endings and arrangement. Our DFT code then relaxed all but the semiconductor's middle in r²SCAN (PAW, 480 eV). A barrier joins r²SCAN's Fermi level to the bulk's HSE06 band edges through the electrostatic potential in that middle, with spin–orbit coupling in the valence edge. It is the named face's, and the interface energy is the mean of that face's and the opposite one's. The interface energy is against the bulk semiconductor and the strained contact, whose strain energy is the learned potential's, at the chemical potentials given, which are in the middle of any range that is left free, and against the pure element for any added atoms. That with no reservoir has each cell at the potentials that favour it least, of those that the two crystals allow. A relaxation has settled once its forces are under 0.12 eV/Å and the next step promises under 0.03 eV, or once they are under 0.35 eV/Å and two steps have gained under 0.03 eV.", "check_against_measurements": {"summary": "This method failed its comparison with measurements on such contacts. Against 8 published barriers of cleanly laid or reacted contacts on bare 6H-SiC, it was 0.39 eV off (root mean square), and 0.18 eV too high on average. Seven more, on oxygen-covered 3C-SiC, were 0.71 eV too low. Over all 15, the difference between two contacts was 0.51 eV off, which is worse than the 0.41 eV of predicting none, and had the right sign in only 12 of 23 pairs that differ by 0.2 eV or more. Most compounds, and interface energies, are unchecked. The calculated gaps are 0.11 to 0.14 eV under the measured ones in Hara's thesis (Kyoto University). So these values are this method's, and aren't known to be a real contact's.", "properties": {}}, "notes": ["with one cell, the barrier is that of the arrangement found, and another search could give a different one", "on this polar face the barrier is rough, as the potential's slope in the semiconductor's middle is followed in a straight line to the face", "every interface is clean and at 0 K; the search lets the outer 3 to 4 Å of each crystal mix, which for a reactive metal can take up most or all of the contact, as that may be only 11 Å thick", "the search is short and can miss the lowest arrangement, and the barriers have no image lowering or band bending", "the k-mesh is shifted to leave out the zone's centre, so states at a band's very edge aren't sampled; a negative barrier means that the Fermi level lies in the band, and its size is rough", "VASP supplied the band edges' small steps from the k-mesh to the true extrema, and the spin–orbit shift", "the search could add or remove outer atoms, so the element that meets the contact needn't be the one that usually ends this face"], "electron_barrier_eV": 1.14, "hole_barrier_eV": 1.77, "hse06_band_gap_eV": 2.91, "interface_energy_J_per_m2": 1.45, "interface_energy_with_no_reservoir_J_per_m2": 1.61, "values_are": "means over the cells", "cells_without_a_result": 0, "barrier_standard_error_eV": 0.27, "barrier_standard_error_is": "from the 0.27 eV by which such a contact's cells usually scatter", "chemical_potentials_against_the_elements_eV": {"Si": -0.36, "C": -0.36, "Pd": -0.63, "Sn": -0.16}, "cells": [{"contact_face": "(130)", "contact_strains_percent": [-4.3, -5.9], "area_angstrom2": 65.6, "formula": "C72Pd10Si72Sn32", "electron_barrier_eV": 1.14, "hole_barrier_eV": 1.77, "interface_energy_J_per_m2": 1.45, "rough_electron_barrier_at_the_opposite_face_eV": 2.21, "k_mesh": [4, 4, 1], "largest_force_eV_per_angstrom": 0.036, "relaxation_settled": true, "thickest_mixed_layer_angstrom": 0.0, "contact_atoms": 42, "contact_atoms_over_3.6_angstrom_from_the_semiconductors": 26, "structure_from_the_learned_potential": {"lattice_angstrom": [[6.153, 0.0, 0.0], [0.0, 10.658, 0.0], [-1.171, 2.877, 38.037]], "species": ["Sn", "Sn", "Pd", "Sn", "Pd", "Sn", "Pd", "Sn", "Sn", "Sn", "Sn", "C", "C", "C", "C", "C", "C", "C", "C", "Si", "Si", "Si", "Si", "Si", "Si", "Si", "Si", "C", "C", "C", "C", "C", "C", "C", "C", "Si", "Si", "Si", "Si", "Si", "Si", "Si", "Si", "C", "C", "C", "C", "C", "C", "C", "C", "Si", "Si", "Si", "Si", "Si", "Si", "Si", "Si", "C", "C", "C", "C", "C", "C", "C", "C", "Si", "Si", "Si", "Si", "Si", "Si", "Si", "Si", "C", "C", "C", "C", "C", "C", "C", "C", "Si", "Si", "Si", "Si", "Si", "Si", "Si", "Si", "C", "C", "C", "C", "C", "C", "C", "C", "Si", "Si", "Si", "Si", "Si", "Si", "Si", "Si", "C", "C", "C", "C", "C", "C", "C", "C", "Si", "Si", "Si", "Si", "Si", "Si", "Si", "Si", "C", "C", "C", "C", "C", "C", "C", "C", "Si", "Si", "Si", "Si", "Si", "Si", "Si", "Si", "C", "C", "C", "C", "C", "C", "C", "C", "Si", "Si", "Si", "Si", "Si", "Si", "Si", "Si", "Sn", "Sn", "Pd", "Pd", "Sn", "Sn", "Sn", "Sn", "Pd", "Sn", "Sn", "Sn", "Sn", "Pd", "Sn", "Sn", "Sn", "Sn", "Pd", "Sn", "Sn", "Sn", "Sn", "Pd", "Sn", "Sn", "Sn", "Sn", "Pd", "Sn", "Sn"], "cartesian_positions_angstrom": [[2.972, 5.646, -14.917], [6.035, 6.466, -14.845], [0.096, 1.905, -14.412], [4.574, 0.84, -12.633], [1.516, 6.204, -12.639], [1.683, 0.832, -12.616], [4.57, 6.201, -12.622], [3.057, 8.539, -12.574], [6.166, 3.913, -12.549], [6.136, 8.672, -12.543], [3.097, 3.827, -12.452], [4.623, 0.891, -10.385], [1.531, 6.212, -10.398], [4.606, 6.21, -10.394], [1.545, 0.889, -10.385], [0.001, 3.559, -10.349], [3.071, 8.876, -10.359], [6.147, 8.876, -10.335], [3.078, 3.56, -10.28], [0.005, 1.784, -9.802], [6.146, 7.077, -9.806], [3.07, 7.077, -9.803], [4.608, 9.763, -9.786], [1.537, 9.76, -9.785], [3.083, 1.779, -9.774], [1.534, 4.464, -9.755], [4.62, 4.464, -9.753], [0.001, 1.774, -7.887], [4.61, 9.772, -7.878], [1.538, 9.77, -7.877], [3.078, 1.771, -7.871], [3.073, 7.102, -7.876], [6.149, 7.099, -7.876], [1.534, 4.444, -7.851], [4.618, 4.445, -7.85], [4.612, 7.988, -7.257], [1.534, 7.986, -7.257], [1.537, 2.664, -7.248], [6.152, -0.002, -7.254], [4.618, 2.666, -7.247], [3.075, 5.333, -7.239], [3.074, 10.654, -7.246], [-0.001, 5.334, -7.234], [-0.002, -0.0, -5.348], [3.075, -0.002, -5.344], [1.536, 2.663, -5.344], [-0.001, 5.33, -5.334], [4.615, 2.661, -5.344], [3.076, 5.33, -5.338], [1.537, 7.994, -5.348], [4.614, 7.993, -5.348], [4.614, 9.768, -4.727], [1.536, 9.768, -4.727], [6.153, 1.774, -4.726], [4.614, 4.44, -4.724], [3.076, 1.775, -4.726], [1.538, 4.441, -4.724], [6.153, 7.107, -4.726], [3.076, 7.107, -4.727], [4.615, 9.77, -2.831], [1.538, 9.77, -2.831], [6.153, 1.776, -2.831], [4.615, 4.441, -2.831], [3.077, 1.776, -2.831], [1.538, 4.441, -2.831], [6.153, 7.105, -2.831], [3.077, 7.105, -2.831], [3.077, 8.882, -2.204], [6.153, 8.882, -2.204], [4.615, 0.888, -2.204], [3.077, 3.553, -2.204], [1.538, 0.888, -2.204], [6.153, 3.553, -2.204], [4.615, 6.217, -2.204], [1.538, 6.217, -2.204], [3.077, 8.882, -0.317], [6.153, 8.882, -0.317], [4.615, 0.888, -0.317], [3.077, 3.553, -0.317], [1.538, 0.888, -0.317], [6.153, 3.553, -0.317], [4.615, 6.217, -0.317], [1.538, 6.217, -0.317], [0.0, 0.0, 0.314], [3.077, 0.0, 0.314], [1.538, 2.664, 0.314], [0.0, 5.329, 0.314], [4.615, 2.664, 0.314], [3.077, 5.329, 0.314], [1.538, 7.993, 0.314], [4.615, 7.993, 0.314], [0.0, 0.0, 2.206], [3.077, 0.0, 2.206], [1.538, 2.664, 2.206], [0.0, 5.329, 2.206], [4.615, 2.664, 2.206], [3.077, 5.329, 2.206], [1.538, 7.993, 2.206], [4.615, 7.993, 2.206], [3.077, 8.882, 2.831], [6.153, 8.882, 2.831], [4.615, 0.888, 2.831], [3.077, 3.553, 2.831], [1.538, 0.888, 2.831], [6.153, 3.553, 2.831], [4.615, 6.217, 2.831], [1.538, 6.217, 2.831], [3.077, 8.884, 4.724], [6.153, 8.886, 4.725], [4.615, 0.888, 4.722], [3.077, 3.552, 4.719], [1.538, 0.887, 4.722], [6.154, 3.552, 4.72], [4.616, 6.22, 4.724], [1.538, 6.22, 4.724], [4.614, 9.772, 5.352], [1.539, 9.771, 5.353], [6.154, 1.775, 5.345], [4.615, 4.439, 5.34], [3.076, 1.775, 5.344], [1.539, 4.439, 5.339], [6.153, 7.112, 5.347], [3.077, 7.11, 5.344], [0.0, 1.775, 7.233], [3.076, 1.776, 7.233], [4.615, 4.439, 7.233], [1.538, 4.438, 7.232], [3.078, 7.113, 7.239], [0.001, 7.118, 7.245], [1.539, 9.772, 7.252], [4.614, 9.772, 7.252], [3.075, 5.336, 7.836], [0.001, 5.338, 7.836], [1.538, 2.653, 7.868], [4.614, 2.651, 7.864], [-0.0, 10.666, 7.876], [3.077, 10.669, 7.879], [4.612, 7.998, 7.88], [1.544, 7.997, 7.878], [3.071, 5.34, 9.736], [-0.0, 5.345, 9.731], [1.533, 2.649, 9.765], [4.614, 2.646, 9.757], [-0.002, 10.663, 9.777], [3.075, 0.018, 9.784], [4.61, 7.994, 9.798], [1.548, 7.993, 9.795], [4.611, 4.438, 10.277], [1.537, 4.437, 10.305], [4.611, 9.779, 10.396], [1.54, 9.776, 10.387], [3.078, 7.095, 10.437], [3.075, 1.792, 10.498], [-0.003, 1.775, 10.489], [6.159, 7.111, 10.417], [4.713, 4.13, 12.802], [1.403, 4.275, 12.867], [3.044, 1.901, 12.993], [0.004, 1.82, 12.973], [4.601, 10.183, 13.042], [1.534, 10.267, 12.983], [0.032, 7.055, 13.082], [3.274, 6.904, 13.256], [3.134, 4.419, 14.862], [4.593, 1.988, 15.312], [1.436, 2.346, 15.412], [1.77, 8.462, 15.273], [4.642, 9.357, 16.194], [0.068, 7.279, 16.954], [5.005, 4.869, 16.727], [1.859, 5.268, 17.066], [0.893, 0.343, 17.507], [4.01, 1.4, 18.149], [2.967, 9.563, 18.445], [4.124, 7.124, 18.711], [1.058, 7.616, 19.465], [1.89, 3.413, 19.338], [5.022, 4.013, 19.618], [0.018, 1.524, 19.861], [4.989, 9.818, 20.307], [1.909, 10.336, 20.791], [1.083, 5.788, 22.024], [4.24, 6.596, 21.746], [3.147, 4.145, 21.58], [4.874, 2.154, 22.367], [1.68, 2.064, 22.446]]}, "structure_relaxed_in_r2scan": {"lattice_angstrom": [[6.153, 0.0, 0.0], [0.0, 10.658, 0.0], [-1.29, 2.903, 37.872]], "species": ["Sn", "Sn", "Pd", "Sn", "Pd", "Sn", "Pd", "Sn", "Sn", "Sn", "Sn", "C", "C", "C", "C", "C", "C", "C", "C", "Si", "Si", "Si", "Si", "Si", "Si", "Si", "Si", "C", "C", "C", "C", "C", "C", "C", "C", "Si", "Si", "Si", "Si", "Si", "Si", "Si", "Si", "C", "C", "C", "C", "C", "C", "C", "C", "Si", "Si", "Si", "Si", "Si", "Si", "Si", "Si", "C", "C", "C", "C", "C", "C", "C", "C", "Si", "Si", "Si", "Si", "Si", "Si", "Si", "Si", "C", "C", "C", "C", "C", "C", "C", "C", "Si", "Si", "Si", "Si", "Si", "Si", "Si", "Si", "C", "C", "C", "C", "C", "C", "C", "C", "Si", "Si", "Si", "Si", "Si", "Si", "Si", "Si", "C", "C", "C", "C", "C", "C", "C", "C", "Si", "Si", "Si", "Si", "Si", "Si", "Si", "Si", "C", "C", "C", "C", "C", "C", "C", "C", "Si", "Si", "Si", "Si", "Si", "Si", "Si", "Si", "C", "C", "C", "C", "C", "C", "C", "C", "Si", "Si", "Si", "Si", "Si", "Si", "Si", "Si", "Sn", "Sn", "Pd", "Pd", "Sn", "Sn", "Sn", "Sn", "Pd", "Sn", "Sn", "Sn", "Sn", "Pd", "Sn", "Sn", "Sn", "Sn", "Pd", "Sn", "Sn", "Sn", "Sn", "Pd", "Sn", "Sn", "Sn", "Sn", "Pd", "Sn", "Sn"], "cartesian_positions_angstrom": [[3.022, 5.627, -14.864], [6.078, 6.319, -14.79], [0.178, 1.906, -14.383], [4.563, 0.912, -12.649], [1.522, 6.161, -12.593], [1.669, 0.806, -12.56], [4.571, 6.181, -12.582], [3.049, 8.484, -12.547], [6.148, 3.87, -12.503], [6.126, 8.637, -12.558], [3.078, 3.762, -12.454], [4.623, 0.896, -10.399], [1.535, 6.213, -10.374], [4.608, 6.212, -10.372], [1.543, 0.887, -10.366], [-0.003, 3.558, -10.327], [3.074, 8.873, -10.361], [6.15, 8.873, -10.352], [3.071, 3.562, -10.286], [0.002, 1.784, -9.786], [6.148, 7.084, -9.795], [3.073, 7.083, -9.783], [4.612, 9.768, -9.795], [1.537, 9.76, -9.778], [3.083, 1.781, -9.765], [1.531, 4.461, -9.746], [4.615, 4.461, -9.744], [-0.0, 1.776, -7.881], [4.613, 9.774, -7.888], [1.537, 9.769, -7.879], [3.079, 1.773, -7.87], [3.074, 7.106, -7.872], [6.15, 7.105, -7.876], [1.533, 4.449, -7.849], [4.615, 4.447, -7.849], [4.613, 7.995, -7.255], [1.535, 7.992, -7.251], [1.537, 2.667, -7.246], [6.152, 0.001, -7.253], [4.617, 2.667, -7.243], [3.075, 5.336, -7.234], [3.076, 10.656, -7.248], [-0.003, 5.338, -7.232], [-0.001, 0.003, -5.351], [3.076, 0.001, -5.349], [1.538, 2.667, -5.346], [-0.001, 5.336, -5.336], [4.615, 2.667, -5.344], [3.076, 5.334, -5.338], [1.537, 7.998, -5.348], [4.614, 7.999, -5.35], [4.615, 9.771, -4.726], [1.537, 9.771, -4.726], [6.153, 1.776, -4.725], [4.614, 4.444, -4.722], [3.076, 1.776, -4.725], [1.537, 4.444, -4.722], [6.152, 7.11, -4.724], [3.076, 7.11, -4.725], [4.615, 9.77, -2.831], [1.538, 9.77, -2.831], [6.153, 1.776, -2.831], [4.615, 4.441, -2.831], [3.077, 1.776, -2.831], [1.538, 4.441, -2.831], [6.153, 7.105, -2.831], [3.077, 7.105, -2.831], [3.077, 8.882, -2.204], [6.153, 8.882, -2.204], [4.615, 0.888, -2.204], [3.077, 3.553, -2.204], [1.538, 0.888, -2.204], [6.153, 3.553, -2.204], [4.615, 6.217, -2.204], [1.538, 6.217, -2.204], [3.077, 8.882, -0.317], [6.153, 8.882, -0.317], [4.615, 0.888, -0.317], [3.077, 3.553, -0.317], [1.538, 0.888, -0.317], [6.153, 3.553, -0.317], [4.615, 6.217, -0.317], [1.538, 6.217, -0.317], [0.0, 0.0, 0.314], [3.077, 0.0, 0.314], [1.538, 2.664, 0.314], [0.0, 5.329, 0.314], [4.615, 2.664, 0.314], [3.077, 5.329, 0.314], [1.538, 7.993, 0.314], [4.615, 7.993, 0.314], [0.0, 0.0, 2.206], [3.077, 0.0, 2.206], [1.538, 2.664, 2.206], [0.0, 5.329, 2.206], [4.615, 2.664, 2.206], [3.077, 5.329, 2.206], [1.538, 7.993, 2.206], [4.615, 7.993, 2.206], [3.077, 8.882, 2.831], [6.153, 8.882, 2.831], [4.615, 0.888, 2.831], [3.077, 3.553, 2.831], [1.538, 0.888, 2.831], [6.153, 3.553, 2.831], [4.615, 6.217, 2.831], [1.538, 6.217, 2.831], [3.079, 8.884, 4.725], [6.156, 8.884, 4.727], [4.617, 0.887, 4.725], [3.078, 3.551, 4.723], [1.54, 0.887, 4.724], [6.155, 3.551, 4.722], [4.617, 6.218, 4.726], [1.54, 6.218, 4.726], [4.617, 9.772, 5.353], [1.542, 9.772, 5.353], [6.156, 1.775, 5.348], [4.617, 4.44, 5.344], [3.079, 1.775, 5.348], [1.54, 4.439, 5.344], [6.156, 7.11, 5.348], [3.079, 7.11, 5.345], [0.005, 1.774, 7.24], [3.08, 1.775, 7.241], [4.619, 4.438, 7.238], [1.542, 4.437, 7.236], [3.082, 7.113, 7.24], [0.005, 7.113, 7.247], [1.545, 9.773, 7.252], [4.619, 9.771, 7.253], [3.079, 5.336, 7.844], [0.006, 5.334, 7.852], [1.542, 2.654, 7.878], [4.62, 2.653, 7.875], [0.005, 10.664, 7.88], [3.083, 10.668, 7.885], [4.619, 7.998, 7.88], [1.546, 7.999, 7.877], [3.079, 5.338, 9.742], [0.009, 5.338, 9.753], [1.543, 2.646, 9.775], [4.621, 2.646, 9.77], [0.007, 10.662, 9.785], [3.084, 0.014, 9.795], [4.619, 7.992, 9.804], [1.552, 7.996, 9.795], [4.615, 4.43, 10.303], [1.55, 4.423, 10.325], [4.62, 9.779, 10.395], [1.548, 9.776, 10.394], [3.082, 7.092, 10.419], [3.082, 1.788, 10.502], [0.005, 1.777, 10.483], [6.17, 7.105, 10.42], [4.671, 4.132, 12.835], [1.415, 4.267, 12.889], [3.063, 1.85, 12.987], [-0.003, 1.849, 12.955], [4.618, 10.152, 13.047], [1.516, 10.265, 12.974], [-0.002, 7.024, 13.091], [3.247, 6.889, 13.141], [3.101, 4.433, 14.917], [4.604, 1.948, 15.305], [1.493, 2.254, 15.362], [1.792, 8.361, 15.164], [4.614, 9.385, 16.158], [0.037, 7.3, 16.854], [5.007, 4.829, 16.762], [1.862, 5.321, 17.113], [0.884, 0.327, 17.478], [3.973, 1.52, 18.111], [3.008, 9.662, 18.44], [4.132, 7.182, 18.657], [1.096, 7.68, 19.358], [1.859, 3.431, 19.331], [5.038, 4.104, 19.651], [-0.031, 1.538, 19.768], [5.001, 9.846, 20.269], [1.89, 10.406, 20.772], [0.997, 5.738, 21.814], [4.09, 6.585, 21.662], [3.104, 4.069, 21.603], [4.874, 2.119, 22.252], [1.649, 2.055, 22.534]]}}], "notes_on_the_results": {"notes": ["the search could add or remove atoms at the chemical potentials given, as if from a reservoir, and the interface energy includes what that gained; had the two crystals been their only source, with pure elements left over, the same cells would give 1.61 J/m², or less if those elements reacted in turn"]}, "run_times": ["structure search with the learned potential PET-MAD (186 atoms): 892 s on 16 vCPUs (AMD EPYC).", "r²SCAN relaxation in our DFT code (186 atoms): 248 s on 16 vCPUs (AMD EPYC).", "r²SCAN single point in our DFT code (186 atoms): 1,129 s on 16 vCPUs (Intel Xeon)."]}